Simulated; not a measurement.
{"formula": "LiTl2HgBr5", "space_group": "Cmc2_1", "property": "orbital make-up of the electronic states", "method": {"name": "r²SCAN+rVV10, with Löwdin's projections of the states", "program": "our DFT code", "known_error": "In our tests on 61 crystals, our DFT code and VASP agreed within 0.05 eV on a centre and 1 point on a share nine times in ten, but another choice of orbitals often changes a share by 10 to 60% of itself, and typically moves a centre by 0.1 eV, or by 0.3 for an early metal's d and 0.7 for a metal's p."}, "notes": ["Our DFT code projects the states on free atoms' orbitals, made orthogonal by Löwdin's method, and our own script averages over energy, so counts and shares are approximate.", "A shell's centre is the mean energy of the middle 80% of its filled states, over all its element's atoms, and its marks are the means around their 10% and 90% points. Its count includes its share of the bonds, so a formally empty shell has one too.", "Energies are from the valence-band top, and states are counted down to −17 eV. A shell may have gaps between its marks, so its centre is a mean and needn't be a level. Weight in a distant band can pull a mark far out, and the centre too.", "The shares of the highest filled and the lowest empty state are means over any states that are degenerate with them. Those within 0.3 eV can differ, since a flatter band nearby can outweigh that state.", "These states are calculated without spin–orbit coupling, which would split Br 4p, Hg 5d and Tl 6p.", "The remaining notes are on the crystal's structure and ground state.", "Without spin–orbit coupling, the gap in r²SCAN+rVV10 of a halide of Tl or Pb is typically about 10% too narrow."], "caution": "Some of these results are doubtful; see the notes after them.", "values": {"filled_shells": {"Tl 6s": {"electrons_per_atom": 2.0, "centre_eV": -3.57, "lower_mark_eV": -5.0, "upper_mark_eV": -0.5}, "Tl 6p": {"electrons_per_atom": 0.8, "centre_eV": null, "lower_mark_eV": null, "upper_mark_eV": -1.3}, "Hg 5d": {"electrons_per_atom": 10.0, "centre_eV": -6.17, "lower_mark_eV": -6.4, "upper_mark_eV": -5.1}, "Br 4p": {"electrons_per_atom": 5.5, "centre_eV": -1.99, "lower_mark_eV": -4.0, "upper_mark_eV": -0.9}}, "shares_within_0.3_eV_of_the_valence_band_top_percent": {"Br 4p": 64, "Tl 6s": 31, "Tl 6p": 2, "Hg 5d": 1, "the rest": 1}, "shares_within_0.3_eV_of_the_conduction_band_bottom_percent": {"Br 4p": 36, "Tl 6p": 8, "Tl 6s": 1, "the rest": 55}, "shares_of_the_highest_filled_state_percent": {"Br 4p": 64, "Tl 6s": 32, "Tl 6p": 2, "the rest": 1}, "shares_of_the_lowest_empty_state_percent": {"Br 4p": 33, "Tl 6p": 14, "Tl 6s": 1, "the rest": 52}}, "structure": {"cell": {"a": 4.305, "b": 18.626, "c": 13.347}, "sites": [["Li", "4a", 0, 0.0591, 0], ["Tl", "4a", 0, 0.3716, 0.1266], ["Tl", "4a", 0, 0.39, 0.7488], ["Hg", "4a", 0, 0.2932, 0.4185], ["Br", "4a", 0, 0.0042, 0.6607], ["Br", "4a", 0, 0.1486, 0.4342], ["Br", "4a", 0, 0.1901, 0.0665], ["Br", "4a", 0, 0.2118, 0.7776], ["Br", "4a", 0, 0.4427, 0.4021]], "relaxed_in": "r²SCAN+rVV10", "starting_structure": "a calculated one from the Alexandria database"}, "ground_state": {"method": "r²SCAN+rVV10", "program": "our DFT code", "energy_above_hull_meV_per_atom": 23, "magnetic_order": "none"}, "notes_on_the_results": {"notes": ["Part of Tl 6p lies far down, among the s bands, which pull its lower mark down to −14.4 eV, and can pull its centre too, which comes out at −4.53 eV, so neither is given as a value.", "The rest of the states lies in shells that aren't named, such as most elements' outer s, or in no orbital, as between the atoms. At the conduction-band bottom it is so large that the named shells are a poor description. Most metals' empty p shells aren't projected on, so their neighbours' counts and shares take in part of that weight."]}, "run_times": {"this_property": ["Our DFT code, r²SCAN+rVV10 single point with density of states (18 atoms, 108 k-points, 845-point k-mesh for the density of states): 2.9 min on 16 vCPUs (Intel Xeon)."]}}